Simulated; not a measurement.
{"defect": "V in place of Si", "passivant": "H", "place": "3.1 Å into the 4H-SiC from interface 1, the Si face, (0001), of 4H-SiC under nitrided SiO₂", "stack": "nitrided SiO₂ on the polar faces of 4H-SiC", "series": ["H beside an impurity on one Si site of 4H-SiC (at Si136) in a stack of nitrided SiO₂ on the polar faces of 4H-SiC, by the impurity"], "model": "The clean cell has 283 atoms and is 11.1 × 11.1 Å in the plane. It repeats 15 Å of 4H-SiC and 12 Å of amorphous SiO₂, with no vacuum. In the plane the 4H-SiC has r²SCAN's lattice constant (a = 3.078 Å). The film is one small, fully bonded network of about 2.3 g/cm³, which stands in for the glass. It has five N atoms near interface 1, but its band edges and permittivity are taken as the pure oxide's. Interface 1 has six Si–O and five Si–N bonds to the film, with one C adatom on three Si. Interface 2 has three C–Si and three C–O bonds to the film, with eight threefold N atoms in place of C. The cell is one of 48 networks that were annealed by switching bonds under a model of springs, with three H atoms on chosen sorts of site. The learned potential PET-MAD relaxed the lowest, and r²SCAN chose among eight for a low energy, a clean gap, a small field in the channel and a usual density. The cell was aged until 47 anneals and pushes with PET-MAD proposed nothing that r²SCAN put 0.01 eV lower. r²SCAN then relaxed its atoms and its period. A real interface has many local structures, and this is only one.", "method": "Plane-wave PAW DFT in our DFT code, with waves that fade out about a cutoff of 510 eV and end at 561, the one k-point (¼, ¼, ¼) and 0.01 eV of Gaussian smearing. The meta-GGA r²SCAN and the screened hybrid HSE06 each relaxed all the atoms, at a fixed lattice. The learned potential PET-MAD, which knows no charge, relaxed 50 starts of the bare defect and 122 with the passivant, and proposed their forms. Rough neutral single points, and then the relaxed states' orbitals, suggested which charges could be stable with the Fermi level between about -0.2 and 3.4 eV on HSE06's scale below. No charge past ±4 was tried, nor past ±2 in a cell that differs from the clean one only by an O atom or an added H. r²SCAN relaxed the likeliest forms, and any that were built by rule, with the charge +3, +2, +1, 0, −1, −2, −3 or −4 when bare and +2, +1, 0, −1, −2, −3 or −4 with the passivant. In each charge that the bare defect or the passivated one held, it also relaxed any new form among the lowest two that another learned potential found from those forms and 32 or more distortions. For the bare and the passivated defect that search had two rounds, whose starts and forms are counted together, repeats included. The second had more and other distortions, and handed up to twice as many forms to r²SCAN. Since the first binding energies suggested that the two cells had settled differently, each was then also started from the other's stable states, with the passivant taken out or put in as ions. HSE06 relaxed the lowest of them, and further starts. Each charge's lowest state was then solved again with a free spin and a search for lower electronic states. A charge counts only if it stays at the defect, and its periodic images are removed by this study's own solution of Komsa and Pasquarello's model for layered dielectrics. The single points are only of the charges that HSE06 holds. So small a cell can't show a shallow level. A layer's band edges are calculated apart, in the same functional on a k-mesh, and lined up by the potential at its inner atoms. They are the bulk material's, and lack a thin layer's confinement, though a monolayer's are those of the lone sheet. A crystal's have r²SCAN's shift from spin–orbit coupling, which nothing else has, and a glass's lie in the tails of its bands. No energy has vibrations or temperature.", "known_errors": "Against 10 measured activation energies of H₂'s reaction with dangling bonds and of the H's loss, with zero-point terms, HSE06 was 0.35 eV off on average (16% of their size). That missed our marks, but beat predicting no change between like cases. The others' mean misses were: HISS 0.36 eV (17%), r²SCAN 0.39 eV (18%). At the Si and Ge of a channel, its barriers counted from H₂ in the gas were on average 0.33 eV too low (21%), and its energies to free an H atom 0.48 eV too high (18%). Some of the measured barriers count from H₂ dissolved in the oxide, which could move that first error by 0.1 eV (6%) either way. Those are all in Si, SiGe, SiC or SiO₂, and no other material's, passivant's or step's energy was checked. r²SCAN's anharmonic X–H stretches were on average 2.6% from 12 measured ones, some of them on free surfaces. That failed our check, as it did no better between like cases than predicting no change. Against 10 measured levels of dangling bonds at Si and SiC under SiO₂, HSE06 was 0.58 eV off on average (28% of the gap). That failed our check, as it did no better between like cases than predicting no change. On Si its +1/0 levels were on average 0.31 eV too low (28%), and its 0/−1 levels 0.13 eV too high (12%). On SiC those of a C adatom over a second-layer C, which may not be the measured centre, were 2.01 eV too high (62%). On the hollow site, which was tried afterwards, its +1/0 level was 0.43 eV too low (13%), and its 0/−1 level 0.92 eV too high (28%). Against 46 measured levels of main-group defects in bulk crystals, placed in the middle of such stacks' channels, HSE06 gave a value for 43, and was 0.13 eV off on average (7% of the gap). That missed our marks, but beat predicting no change between like cases. Against 24 measured levels of transition metals placed likewise, HSE06 was 0.18 eV off on average (13% of the gap). That passed our check. Against 9 measured levels in insulators, which are less surely assigned, HSE06 gave a value for 7, and was 0.54 eV off on average (8% of the insulator's calculated gap), mostly too low. That missed our marks, but beat predicting no change between like cases. Against 36 measured valence offsets at insulators, HSE06 was 0.73 eV off on average (36% of their size), mostly too low. That missed our marks, but beat predicting no change between like cases. HSE06's isotropic hyperfine couplings were a median of 22% from 9 measured ones. That missed our marks, but beat predicting no change between like cases. A 4×4 k-mesh moved r²SCAN's formation energies of seven defects by up to 0.03 eV (about 1%) in a stack on Si that is 12 Å wide, and a Si vacancy's by 0.18 eV (about 5%) in one of 11 Å. The search for forms had one round unless the method says two, and it can miss a lower one, above all in a glass. After one round, a harder search put some charge over 0.1 eV lower in r²SCAN in 18 of 70 random defects, by 0.55 eV on average (19% of those formation energies) and up to 1.3. After two, a third round did so in 8 of 50 others, by 0.47 eV on average (23% of those formation energies) and up to 1.0. A state with fewer than two unpaired electrons had our DFT code's light search for lower electronic states, and its standard one lowered none of 180 such states. In 139 defects, VASP's r²SCAN levels on the same structures differed by 0.02 eV on average (0.8% of the first layer's HSE06 gap). In 73 cases drawn at random, a wider search from another seed found a passivated form over 0.1 eV lower in r²SCAN for 21, by up to 3.44 eV (74% of its binding energy). In 69 cases, VASP's r²SCAN binding energy on the same structures differed by 0.03 eV on average (0.5%).", "notes": ["The lone interstitial: In HSE06's charge +1 it brings the new bonds Si106–H284 and C121–H284. In HSE06's charge −1 it brings the new bonds Si76–H284, Si81–H284, Si87–H284 and Si116–H284.", "The interstitial H that some binding energies count from isn't at the named place in every charge. In HSE06 its charge −1 lies 7.1 Å into the 4H-SiC."], "conventions": "Edges, levels and orbitals count from each functional's own valence edge of 4H-SiC, where that layer comes nearest to the bare defect, though a lone interstitial inside that layer counts from the edge at its own place. A built-in field makes that edge vary with depth, which moves any energy that changes the charge. A binding energy is what it takes to remove the passivant, and a reaction energy is negative where passivation gives energy off. An energy at an edge or at mid-gap has the Fermi level there in 4H-SiC, and each defect in its lowest held charge. Atoms keep their numbers in the clean stack, added ones follow those, and z runs across the layers. Each near atom is at its periodic image nearest the defect, so a bond may cross the cell's edge. An IAO charge is an atom's charge in our DFT code's intrinsic atomic orbitals.", "band_edges_eV": {"HSE06": {"4H-SiC": {"valence": 0.0, "conduction": 3.13}, "amorphous SiO₂": {"valence": -2.52, "conduction": 4.95}}, "HISS": {"4H-SiC": {"valence": 0.0, "conduction": 3.67}, "amorphous SiO₂": {"valence": -2.9, "conduction": 5.64}}, "TASK": {"4H-SiC": {"valence": 0.0, "conduction": 2.96}, "amorphous SiO₂": {"valence": -2.35, "conduction": 6.15}}, "r²SCAN": {"4H-SiC": {"valence": 0.0, "conduction": 2.6}, "amorphous SiO₂": {"valence": -2.09, "conduction": 4.27}}, "G₀W₀ from HSE06, in the bulk crystal, on HSE06's scale, with no like correction to the defect's levels": {"known_error": "G₀W₀'s edges aren't shown to be better than the hybrids'. It has no vertex terms or vibrations, its gap of Si is 1.41 eV, or 26% over the 1.12 measured at room temperature, and a start from r²SCAN made seven crystals' gaps 6 to 15% narrower.", "4H-SiC": {"valence": -0.68, "conduction": 3.01}}}, "binding_energy_eV": {"against a free H atom": {"with both in charge +1": {"HSE06": 2.06, "HISS": 2.43, "r²SCAN": 1.81}, "with both in charge 0": {"HSE06": 1.51, "HISS": 1.83, "r²SCAN": 1.4}, "with both in charge −1": {"HSE06": 0.96, "HISS": 0.66, "r²SCAN": 1.19}, "at the valence edge": {"HSE06": 2.74, "HISS": 3.03, "r²SCAN": 2.39}, "at mid-gap": {"HSE06": 1.51, "HISS": 1.74, "r²SCAN": 1.4}, "at the conduction edge": {"HSE06": 1.77, "HISS": 1.88, "r²SCAN": 1.69}}, "against interstitial H, as found at one place 4.9 Å into the 4H-SiC": {"at mid-gap, where HSE06 gives that the charge +1": {"HSE06": 1.43, "r²SCAN": 1.38}, "at the conduction edge, where HSE06 gives that the charge −1": {"HSE06": 0.55, "r²SCAN": 0.54}}}, "reaction_energy_at_mid-gap_eV": {"exchanging atoms with H₂ molecules": {"HSE06": 0.75, "HISS": 0.52, "r²SCAN": 0.93}}, "effect on the gap of 4H-SiC": {"bare, it has a deep level in the gap; with the passivant, it has a deep level in the gap": ["HSE06", "HISS", "TASK", "r²SCAN"]}, "lowest_held_charges_as_the_Fermi_level_rises_through_that_gap": {"bare": {"HSE06": ["+1", "0", "−1"], "HISS": ["+1", "0", "−1"], "TASK": ["+1", "0", "−1"], "r²SCAN": ["+1", "0", "−1"]}, "passivated": {"HSE06": ["+2", "+1", "0", "−1", "−2"], "HISS": ["+2", "+1", "0", "−2"], "TASK": ["+2", "+1", "0", "−1", "−2"], "r²SCAN": ["+2", "+1", "0", "−1", "−2"]}}, "charge_transition_levels_eV": {"bare": {"+1/0": {"HSE06": 0.76, "HISS": 0.7, "TASK": 0.73, "r²SCAN": 0.72}, "0/−1": {"HSE06": 1.7, "HISS": 1.75, "TASK": 1.56, "r²SCAN": 1.49}}, "passivated": {"+2/+1": {"HSE06": 0.68, "HISS": 0.6, "TASK": 0.61, "r²SCAN": 0.59}, "+1/0": {"HSE06": 1.31, "HISS": 1.3, "TASK": 1.1, "r²SCAN": 1.12}, "0/−1": {"HSE06": 2.25, "HISS": 2.91, "TASK": 1.87, "r²SCAN": 1.71}, "−1/−2": {"HSE06": 2.33, "HISS": 2.46, "TASK": 2.18, "r²SCAN": 2.1}}}, "agreement_of_the_functionals": {"spread_of_the_binding_energy_at_mid-gap": "0.34 eV, or 23% of HSE06's binding energy", "all_give_the_reaction_with_the_elements_one_sign": true}, "bare_at_mid-gap_in_HSE06": [{"charge": "0", "net_spin_moment_mu_B": 1, "atoms": [{"atom": "V284", "bonds_angstrom": {"C122": 1.963, "C121": 1.975, "C131": 1.979, "C151": 2.085}, "bond_angles_degrees": [105.6, 105.6, 106.1, 109.5, 112.4, 116.8], "iao_charge": 1.19}], "new_bonds_angstrom": {"C121–V284": 1.98, "C122–V284": 1.96, "C131–V284": 1.98, "C151–V284": 2.09}, "largest_move_of_a_host_atom_angstrom": {"within 5 Å": 0.15, "beyond": 0.07}, "hirshfeld_spins": {"V284": 0.98}, "hyperfine_couplings_MHz": [{"atom": "V284", "isotope": "V-51", "isotropic": -122.0, "principal_values": [-300.8, -39.3, -25.8]}, {"atom": "Si144", "isotope": "Si-29", "isotropic": -25.9, "principal_values": [-29.3, -24.4, -24.1]}, {"atom": "Si147", "isotope": "Si-29", "isotropic": -20.6, "principal_values": [-23.9, -19.3, -18.8]}, {"atom": "C122", "isotope": "C-13", "isotropic": -20.7, "principal_values": [-23.3, -20.0, -18.7]}], "localised_orbitals": [{"eV": -0.04, "spin": "up", "filling": 1.0, "share_on_the_near_atoms": 0.77, "largest_shares": {"V284": 0.48}}, {"eV": 2.56, "spin": "up", "filling": 0.0, "share_on_the_near_atoms": 0.91, "largest_shares": {"V284": 0.7}}, {"eV": 2.95, "spin": "up", "filling": 0.0, "share_on_the_near_atoms": 0.74, "largest_shares": {"V284": 0.35, "C122": 0.06, "C121": 0.06}}, {"eV": 3.13, "spin": "down", "filling": 0.0, "share_on_the_near_atoms": 0.86, "largest_shares": {"V284": 0.62}}], "included_correction_for_periodic_images_eV": 0.0}], "passivated_in_HSE06": [{"charge": "+2", "net_spin_moment_mu_B": 0, "atoms": [{"atom": "V284", "bonds_angstrom": {"C122": 1.853, "C131": 1.872, "C121": 1.876, "C91": 2.037, "H285": 2.245}, "iao_charge": 1.06}, {"atom": "H285", "bonds_angstrom": {"C151": 1.11, "V284": 2.245}, "bond_angles_degrees": [177.5], "iao_charge": 0.13}], "new_bonds_angstrom": {"C91–V284": 2.04, "C121–V284": 1.88, "C122–V284": 1.85, "C131–V284": 1.87, "C151–H285": 1.11, "V284–H285": 2.24}, "largest_move_of_a_host_atom_angstrom": {"within 5 Å": 0.32, "beyond": 0.11}, "localised_orbitals": [{"eV": 1.54, "spin": "both", "filling": 0.0, "share_on_the_near_atoms": 0.84, "largest_shares": {"V284": 0.56}}, {"eV": 1.6, "spin": "both", "filling": 0.0, "share_on_the_near_atoms": 0.84, "largest_shares": {"V284": 0.53}}, {"eV": 1.99, "spin": "both", "filling": 0.0, "share_on_the_near_atoms": 0.74, "largest_shares": {"V284": 0.41, "H285": 0.07}}], "included_correction_for_periodic_images_eV": 0.23}, {"charge": "+1", "net_spin_moment_mu_B": 1, "atoms": [{"atom": "V284", "bonds_angstrom": {"C122": 1.868, "C131": 1.92, "C121": 1.96, "H285": 2.116, "C91": 2.165}, "iao_charge": 1.06}, {"atom": "H285", "bonds_angstrom": {"C151": 1.11, "V284": 2.116}, "bond_angles_degrees": [174.4], "iao_charge": 0.12}], "new_bonds_angstrom": {"C91–V284": 2.16, "C121–V284": 1.96, "C122–V284": 1.87, "C131–V284": 1.92, "C151–H285": 1.11, "V284–H285": 2.12}, "largest_move_of_a_host_atom_angstrom": {"within 5 Å": 0.32, "beyond": 0.1}, "hirshfeld_spins": {"V284": 0.9}, "hyperfine_couplings_MHz": [{"atom": "V284", "isotope": "V-51", "isotropic": -183.3, "principal_values": [-350.6, -133.6, -65.6]}, {"atom": "Si106", "isotope": "Si-29", "isotropic": -31.4, "principal_values": [-33.5, -30.7, -30.0]}, {"atom": "C122", "isotope": "C-13", "isotropic": -18.1, "principal_values": [-21.6, -16.8, -15.8]}, {"atom": "C121", "isotope": "C-13", "isotropic": -12.8, "principal_values": [-17.7, -15.2, -5.5]}], "localised_orbitals": [{"eV": -0.19, "spin": "up", "filling": 1.0, "share_on_the_near_atoms": 0.78, "largest_shares": {"V284": 0.47, "C121": 0.09}}, {"eV": 2.14, "spin": "up", "filling": 0.0, "share_on_the_near_atoms": 0.84, "largest_shares": {"V284": 0.55}}, {"eV": 2.57, "spin": "down", "filling": 0.0, "share_on_the_near_atoms": 0.78, "largest_shares": {"V284": 0.47}}, {"eV": 2.58, "spin": "up", "filling": 0.0, "share_on_the_near_atoms": 0.72, "largest_shares": {"V284": 0.39, "C122": 0.07}}], "included_correction_for_periodic_images_eV": 0.06}, {"charge": "0", "net_spin_moment_mu_B": 2, "atoms": [{"atom": "V284", "bonds_angstrom": {"H285": 1.922, "C122": 1.963, "C121": 1.974, "C131": 1.978, "C91": 2.419}, "iao_charge": 1.02}, {"atom": "H285", "bonds_angstrom": {"C151": 1.104, "V284": 1.922}, "bond_angles_degrees": [169.2], "iao_charge": 0.1}], "new_bonds_angstrom": {"C91–V284": 2.42, "C121–V284": 1.97, "C122–V284": 1.96, "C131–V284": 1.98, "C151–H285": 1.1, "V284–H285": 1.92}, "largest_move_of_a_host_atom_angstrom": {"within 5 Å": 0.34, "beyond": 0.11}, "hirshfeld_spins": {"V284": 1.72}, "hyperfine_couplings_MHz": [{"atom": "V284", "isotope": "V-51", "isotropic": -172.3, "principal_values": [-212.6, -212.0, -92.2]}, {"atom": "Si107", "isotope": "Si-29", "isotropic": -21.5, "principal_values": [-23.3, -21.0, -20.3]}, {"atom": "Si106", "isotope": "Si-29", "isotropic": -16.5, "principal_values": [-18.0, -16.1, -15.4]}, {"atom": "H285", "isotope": "H-1", "isotropic": -2.6, "principal_values": [-12.7, -12.5, 17.5]}], "localised_orbitals": [{"eV": 0.4, "spin": "up", "filling": 1.0, "share_on_the_near_atoms": 0.84, "largest_shares": {"V284": 0.57}}, {"eV": 0.45, "spin": "up", "filling": 1.0, "share_on_the_near_atoms": 0.84, "largest_shares": {"V284": 0.54, "C122": 0.1}}, {"eV": 3.34, "spin": "up", "filling": 0.0, "share_on_the_near_atoms": 0.61, "largest_shares": {"V284": 0.33}}, {"eV": 3.51, "spin": "up", "filling": 0.0, "share_on_the_near_atoms": 0.55, "largest_shares": {"V284": 0.3, "H285": 0.06}}, {"eV": 3.56, "spin": "up", "filling": 0.0, "share_on_the_near_atoms": 0.44, "largest_shares": {"V284": 0.24}}], "included_correction_for_periodic_images_eV": 0.0, "near_atoms_angstrom": {"V284": [0.04, 0.05, -0.96], "H285": [-0.04, -0.05, 0.96], "C151": [0.01, 0.07, 2.05], "C121": [-1.86, -0.49, -1.02], "C131": [1.44, -1.34, -0.99], "C122": [0.54, 1.94, -1.13], "Si166": [-1.23, 1.52, 2.19], "Si167": [1.81, 0.55, 2.31], "Si172": [-0.42, -1.74, 2.39], "Si139": [2.15, 2.27, -0.31], "Si137": [-0.83, 3.02, -0.63], "C152": [-0.82, 2.95, 1.1], "C91": [0.03, 0.02, -3.38], "C165": [-2.11, -2.12, 1.63], "Si106": [-1.77, -0.48, -2.87], "Si116": [1.38, -1.27, -2.85], "C159": [-2.93, 0.82, 1.56], "C156": [0.83, -2.95, 1.61], "Si107": [0.5, 1.84, -2.94]}}, {"charge": "−1", "net_spin_moment_mu_B": 1, "atoms": [{"atom": "V284", "bonds_angstrom": {"H285": 1.644, "C122": 1.973, "C131": 2.023, "C121": 2.084, "C151": 2.127}, "iao_charge": 1.17}, {"atom": "H285", "bonds_angstrom": {"V284": 1.644}, "iao_charge": -0.24}], "new_bonds_angstrom": {"C121–V284": 2.08, "C122–V284": 1.97, "C131–V284": 2.02, "C151–V284": 2.13, "V284–H285": 1.64}, "largest_move_of_a_host_atom_angstrom": {"within 5 Å": 0.23, "beyond": 0.08}, "hirshfeld_spins": {"V284": 0.97}, "hyperfine_couplings_MHz": [{"atom": "V284", "isotope": "V-51", "isotropic": -132.2, "principal_values": [-315.1, -44.2, -37.4]}, {"atom": "H285", "isotope": "H-1", "isotropic": -34.4, "principal_values": [-55.8, -48.3, 1.0]}, {"atom": "Si147", "isotope": "Si-29", "isotropic": -23.9, "principal_values": [-27.1, -22.5, -22.1]}, {"atom": "Si144", "isotope": "Si-29", "isotropic": -22.4, "principal_values": [-24.9, -21.3, -21.1]}], "localised_orbitals": [{"eV": 0.41, "spin": "up", "filling": 1.0, "share_on_the_near_atoms": 0.7, "largest_shares": {"V284": 0.21, "H285": 0.12, "C121": 0.1, "C131": 0.07}}, {"eV": 0.44, "spin": "down", "filling": 1.0, "share_on_the_near_atoms": 0.64, "largest_shares": {"H285": 0.16, "C121": 0.14, "C151": 0.05, "V284": 0.04}}, {"eV": 0.44, "spin": "up", "filling": 1.0, "share_on_the_near_atoms": 0.76, "largest_shares": {"V284": 0.39, "C121": 0.08, "H285": 0.06}}, {"eV": 3.16, "spin": "up", "filling": 0.0, "share_on_the_near_atoms": 0.91, "largest_shares": {"V284": 0.68}}, {"eV": 3.55, "spin": "up", "filling": 0.0, "share_on_the_near_atoms": 0.58, "largest_shares": {"V284": 0.35}}, {"eV": 3.7, "spin": "up", "filling": 0.0, "share_on_the_near_atoms": 0.38, "largest_shares": {"V284": 0.21}}], "included_correction_for_periodic_images_eV": 0.06}, {"charge": "−2", "net_spin_moment_mu_B": 2, "atoms": [{"atom": "V284", "bonds_angstrom": {"H285": 1.669, "C122": 2.064, "C131": 2.08, "C121": 2.119, "C151": 2.185}, "iao_charge": 1.03}, {"atom": "H285", "bonds_angstrom": {"V284": 1.669}, "iao_charge": -0.26}], "new_bonds_angstrom": {"C121–V284": 2.12, "C122–V284": 2.06, "C131–V284": 2.08, "C151–V284": 2.19, "V284–H285": 1.67}, "largest_move_of_a_host_atom_angstrom": {"within 5 Å": 0.33, "beyond": 0.11}, "hirshfeld_spins": {"V284": 1.78}, "hyperfine_couplings_MHz": [{"atom": "V284", "isotope": "V-51", "isotropic": -124.7, "principal_values": [-146.4, -128.9, -98.8]}, {"atom": "H285", "isotope": "H-1", "isotropic": -22.3, "principal_values": [-37.6, -36.8, 7.4]}, {"atom": "Si144", "isotope": "Si-29", "isotropic": -11.4, "principal_values": [-12.6, -10.9, -10.6]}, {"atom": "Si167", "isotope": "Si-29", "isotropic": -11.8, "principal_values": [-12.5, -11.9, -11.1]}], "localised_orbitals": [{"eV": 0.97, "spin": "up", "filling": 1.0, "share_on_the_near_atoms": 0.66, "largest_shares": {"H285": 0.17, "C121": 0.13, "C151": 0.06, "V284": 0.06}}, {"eV": 1.02, "spin": "down", "filling": 1.0, "share_on_the_near_atoms": 0.67, "largest_shares": {"H285": 0.18, "C121": 0.11, "C151": 0.07, "V284": 0.05}}, {"eV": 1.56, "spin": "up", "filling": 1.0, "share_on_the_near_atoms": 0.92, "largest_shares": {"V284": 0.7}}, {"eV": 1.62, "spin": "up", "filling": 1.0, "share_on_the_near_atoms": 0.91, "largest_shares": {"V284": 0.68}}], "included_correction_for_periodic_images_eV": 0.28}], "hydrogen's_vibrations_in_r²SCAN": {"charge": "0", "harmonic_modes_of_its_H_with_all_other_atoms_held_per_cm": [543, 655, 2892], "their_zero_point_energy_eV": {"H": 0.254, "D": 0.179}}, "higher_forms_with_the_passivant": {"charge +2": {"r²SCAN": [{"eV_higher": 1.08, "net_spin_moment_mu_B": 0, "new_bonds_angstrom": {"C121–V284": 1.92, "C122–V284": 1.91, "C131–V284": 1.92, "C151–V284": 2.09, "C159–H285": 1.13, "Si166–H285": 1.72}, "broken_bonds_angstrom": {"C159–Si166": 2.62}}, {"eV_higher": 1.28, "net_spin_moment_mu_B": 0, "new_bonds_angstrom": {"C121–V284": 1.89, "C122–V284": 1.87, "C131–V284": 1.93, "C151–H285": 1.13, "V284–H285": 1.77}}, {"eV_higher": 1.35, "net_spin_moment_mu_B": 0, "new_bonds_angstrom": {"C121–V284": 1.95, "C122–V284": 1.91, "C131–V284": 1.92, "Si150–H285": 1.76, "C151–V284": 2.05, "C165–H285": 1.11}, "broken_bonds_angstrom": {"Si150–C165": 2.59}}]}, "charge +1": {"r²SCAN": [{"eV_higher": 0.42, "net_spin_moment_mu_B": 1, "new_bonds_angstrom": {"C121–V284": 2.0, "C122–V284": 1.89, "C131–V284": 1.91, "C151–H285": 1.13, "V284–H285": 1.76}}, {"eV_higher": 0.69, "net_spin_moment_mu_B": 1, "new_bonds_angstrom": {"C121–V284": 1.97, "C122–V284": 1.96, "C131–V284": 1.98, "C151–V284": 2.14, "C159–H285": 1.12, "Si166–H285": 1.74}, "broken_bonds_angstrom": {"C159–Si166": 2.71}}, {"eV_higher": 0.77, "net_spin_moment_mu_B": 1, "new_bonds_angstrom": {"C121–H285": 1.14, "C122–V284": 1.9, "C131–V284": 1.91, "C151–V284": 2.15, "V284–H285": 1.71}}]}, "charge 0": {"r²SCAN": [{"eV_higher": 0.03, "net_spin_moment_mu_B": 2, "new_bonds_angstrom": {"C121–V284": 2.0, "C122–V284": 1.97, "C131–V284": 1.98, "C151–H285": 1.12, "V284–H285": 1.77}}, {"eV_higher": 0.27, "net_spin_moment_mu_B": 2, "new_bonds_angstrom": {"C121–V284": 2.0, "C122–H285": 1.11, "C131–V284": 1.97, "C151–V284": 2.14, "V284–H285": 1.71}}, {"eV_higher": 0.34, "net_spin_moment_mu_B": 2, "new_bonds_angstrom": {"C121–H285": 1.13, "C122–V284": 1.97, "C131–V284": 1.99, "C151–V284": 2.15, "V284–H285": 1.68}}, {"eV_higher": 0.54, "net_spin_moment_mu_B": 0, "new_bonds_angstrom": {"C121–V284": 2.03, "C122–V284": 1.94, "C131–V284": 1.94, "C151–V284": 2.13, "V284–H285": 1.65}}, {"eV_higher": 0.66, "net_spin_moment_mu_B": 0, "new_bonds_angstrom": {"C121–V284": 1.96, "C122–V284": 2.03, "C131–V284": 1.95, "C151–V284": 2.08, "V284–H285": 1.65}}, {"eV_higher": 0.74, "net_spin_moment_mu_B": 0, "new_bonds_angstrom": {"C121–V284": 1.97, "C122–V284": 1.94, "C131–V284": 2.05, "V284–H285": 1.51}}, {"eV_higher": 1.05, "net_spin_moment_mu_B": 0, "new_bonds_angstrom": {"C91–V284": 2.32, "C121–V284": 1.93, "C122–V284": 1.88, "C131–V284": 2.06, "C151–H285": 1.12, "V284–H285": 2.04}}, {"eV_higher": 1.46, "net_spin_moment_mu_B": 0, "new_bonds_angstrom": {"C121–V284": 1.98, "C122–V284": 1.94, "C131–V284": 2.0, "C151–V284": 2.04, "C159–H285": 1.13, "Si166–H285": 1.75}, "broken_bonds_angstrom": {"C159–Si166": 2.84}}]}, "charge −1": {"r²SCAN": [{"eV_higher": 0.13, "net_spin_moment_mu_B": 1, "new_bonds_angstrom": {"C121–V284": 2.0, "C122–V284": 2.08, "C131–V284": 2.02, "C151–V284": 2.12, "V284–H285": 1.66}}, {"eV_higher": 0.65, "net_spin_moment_mu_B": 1, "new_bonds_angstrom": {"C121–V284": 2.09, "C122–V284": 1.98, "C131–V284": 2.07, "V284–H285": 1.54}}, {"eV_higher": 0.88, "net_spin_moment_mu_B": 1, "new_bonds_angstrom": {"C121–H285": 1.11, "C122–V284": 2.01, "C131–V284": 2.09, "C151–V284": 2.1, "V284–H285": 1.74}}, {"eV_higher": 0.9, "net_spin_moment_mu_B": 3, "new_bonds_angstrom": {"C121–V284": 2.08, "C122–V284": 1.99, "C131–V284": 2.08, "C151–H285": 1.14, "V284–H285": 1.73}}, {"eV_higher": 0.97, "net_spin_moment_mu_B": 1, "new_bonds_angstrom": {"C121–V284": 2.07, "C122–V284": 1.99, "C131–V284": 2.0, "C151–H285": 1.18, "V284–H285": 1.71}}, {"eV_higher": 1.05, "net_spin_moment_mu_B": 3, "new_bonds_angstrom": {"C91–V284": 2.4, "C121–V284": 2.03, "C122–V284": 1.99, "C131–V284": 2.04, "C151–H285": 1.11, "V284–H285": 1.97}}]}, "charge −2": {"r²SCAN": [{"eV_higher": 0.1, "net_spin_moment_mu_B": 2, "new_bonds_angstrom": {"C121–V284": 2.07, "C122–V284": 2.12, "C131–V284": 2.07, "C151–V284": 2.18, "V284–H285": 1.68}}, {"eV_higher": 1.35, "net_spin_moment_mu_B": 0, "new_bonds_angstrom": {"C121–V284": 2.1, "C122–V284": 2.01, "C131–V284": 2.05, "C151–V284": 2.16, "V284–H285": 1.66}}, {"eV_higher": 1.46, "net_spin_moment_mu_B": 0, "new_bonds_angstrom": {"C121–V284": 2.03, "C122–V284": 2.1, "C131–V284": 2.04, "C151–V284": 2.15, "V284–H285": 1.67}}, {"eV_higher": 1.88, "net_spin_moment_mu_B": 0, "new_bonds_angstrom": {"C121–V284": 2.02, "C122–V284": 2.02, "C131–V284": 2.1, "Si144–H285": 1.76, "C151–V284": 2.16, "V284–H285": 1.62}}]}}, "charges_tried_and_not_held_with_the_passivant": {"HSE06": {"−3": "an electron lay in the stack's own empty states, wholly or in part"}, "r²SCAN": {"−3": "an electron lay in the stack's own empty states, wholly or in part", "−4": "an electron lay in the stack's own empty states, wholly or in part"}}, "run_times": ["r²SCAN relaxation in our DFT code, 20 runs (283 to 284 atoms): 42 to 168 s each on 16 vCPUs (AMD EPYC).", "search of the defect's forms with the learned potential PET-MAD, 6 runs (283 to 284 atoms): 333 to 1,115 s each on 16 vCPUs (AMD EPYC).", "r²SCAN single point with a search for lower states in our DFT code, 4 runs (283 to 284 atoms): 96 to 129 s each on 16 vCPUs (AMD EPYC).", "r²SCAN rough single points on the proposed forms in our DFT code, 16 runs (283 to 284 atoms): 34 to 137 s each on 16 vCPUs (AMD EPYC, AMD EPYC 9755, Intel Xeon, Intel Xeon 6975P-C).", "r²SCAN relaxation in our DFT code, 86 runs (283 to 284 atoms): 11 to 36 s each on one H100.", "relaxations with a learned potential, and not DFT, 22 runs (283 to 284 atoms): 6 to 21 s each on one shared H100.", "r²SCAN single point with a search for lower states in our DFT code, 8 runs (283 to 284 atoms): 16 to 29 s each on one H100.", "HSE06 relaxation in our DFT code, 6 runs (283 to 284 atoms): 188 to 584 s each on 16 vCPUs (AMD EPYC).", "HSE06 single point with a search for lower states in our DFT code, 10 runs (283 to 284 atoms): 33 to 76 s each on one H100.", "HSE06 relaxation in our DFT code, 12 runs (283 to 284 atoms): 14 to 51 s each on one H100.", "HISS single point with a search for lower states in our DFT code, 8 runs (283 to 284 atoms): 54 to 119 s each on one H100.", "HISS single point with a search for lower states in our DFT code (283 atoms): 56 s on one H200.", "TASK single point with a search for lower states in our DFT code, 8 runs (283 to 284 atoms): 15 to 21 s each on one H100.", "TASK single point with a search for lower states in our DFT code (283 atoms): 86 s on 16 vCPUs (AMD EPYC).", "r²SCAN displacements of hydrogen in our DFT code (284 atoms): 557 s on 16 vCPUs (AMD EPYC 9755).", "HSE06 relaxation in our DFT code (284 atoms): 21 s on one H200.", "HSE06 single point with a search for lower states in our DFT code, 2 runs (284 atoms): 29 to 39 s each on one H200."]}